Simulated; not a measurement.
{"formula": "Ca4Si3O9(OH)2", "space_group": "Ama2", "property": "relaxed structure and formation energy", "method": {"name": "r²SCAN", "program": "dft", "known_error": "On oxides and halides in our tests, it missed measured formation enthalpies by 0.07 eV per atom and volumes by 1% on average. Its competing phases and elements may have used any of our builds. Put on one zero, their energies agreed within 0.13 meV per atom in nine of ten, but about one magnetic run in fifty ended in another state."}, "notes": ["The hull is built from a list of measured and predicted phases of these elements, in the same method. Most of those were relaxed by a learned potential and then loosely by DFT, which in a few left the potential's cell as it was.", "A label such as Ca1 counts that element's sites, in the structure's order.", "Our list of phases has no other structure of this formula, so none was compared.", "The gap in r²SCAN is typically 20 to 30% too narrow, by our tests."], "structure": {"cell": {"a": 20.533, "b": 10.349, "c": 9.094}, "sites": [["Ca", "4a", 0, 0, 0], ["Ca", "4a", 0, 0, 0.4074], ["Ca", "4b", 0.25, 0.1166, 0.5203], ["Ca", "4b", 0.25, 0.3346, 0.2336], ["Ca", "8c", 0.1371, 0.0938, 0.2232], ["Ca", "8c", 0.1466, 0.0984, 0.8458], ["H", "4b", 0.25, 0.0085, 0.9991], ["H", "4b", 0.25, 0.4539, 0.7548], ["H", "8c", 0.1511, 0.3378, 0.7664], ["Si", "8c", 0.0037, 0.2136, 0.6908], ["Si", "8c", 0.1261, 0.3013, 0.5328], ["Si", "8c", 0.1269, 0.3831, 0.0431], ["O", "4b", 0.25, 0.0138, 0.8933], ["O", "4b", 0.25, 0.0462, 0.2703], ["O", "8c", 0.0252, 0.142, 0.2128], ["O", "8c", 0.0367, 0.1472, 0.8301], ["O", "8c", 0.0534, 0.3822, 0.121], ["O", "8c", 0.0585, 0.2168, 0.5532], ["O", "8c", 0.1101, 0.453, 0.5224], ["O", "8c", 0.1114, 0.4309, 0.8772], ["O", "8c", 0.1622, 0.2436, 0.0501], ["O", "8c", 0.1698, 0.2428, 0.4025], ["O", "8c", 0.1698, 0.2793, 0.6873], ["O", "8c", 0.1736, 0.4836, 0.1316]], "relaxed_in": "r²SCAN", "before_relaxation": {"source": "a measured one from the Crystallography Open Database", "space_group": "Ama2", "cell": {"a": 20.581, "b": 10.324, "c": 9.105}, "sites": [["Ca", "4a", 0, 0, 0], ["Ca", "4a", 0, 0, 0.4067], ["Ca", "4b", 0.25, 0.119, 0.522], ["Ca", "4b", 0.25, 0.3331, 0.2322], ["Ca", "8c", 0.137, 0.0938, 0.2223], ["Ca", "8c", 0.1459, 0.0977, 0.8428], ["H", "4b", 0.25, 0.018, 0.9942], ["H", "4b", 0.25, 0.46, 0.7392], ["H", "8c", 0.152, 0.32, 0.7682], ["Si", "8c", 0.0033, 0.2134, 0.6893], ["Si", "8c", 0.126, 0.3009, 0.5316], ["Si", "8c", 0.1269, 0.3827, 0.0413], ["O", "4b", 0.25, 0.0154, 0.8894], ["O", "4b", 0.25, 0.0504, 0.2667], ["O", "8c", 0.0253, 0.142, 0.2106], ["O", "8c", 0.0358, 0.1475, 0.8287], ["O", "8c", 0.0537, 0.3828, 0.1193], ["O", "8c", 0.0583, 0.2172, 0.553], ["O", "8c", 0.1103, 0.4524, 0.5214], ["O", "8c", 0.1119, 0.4311, 0.8764], ["O", "8c", 0.1614, 0.2427, 0.0484], ["O", "8c", 0.1688, 0.244, 0.401], ["O", "8c", 0.1703, 0.2773, 0.683], ["O", "8c", 0.1738, 0.483, 0.129]]}}, "values": {"formation_energy_eV_per_atom": -2.964, "energy_above_hull_meV_per_atom": 1, "cohesive_energy_eV_per_atom": 5.88, "band_gap_eV": 5.52, "gap_is_direct": true, "least_direct_gap_eV": 5.52, "density_g_per_cm3": 2.9, "volume_Å3_per_atom": 12.08, "magnetic_order": "none", "dimensions_of_bonding": 3, "is_polar": true, "nearest_neighbours_Å": {"H–O": 0.96, "Si–O": 1.59, "Ca–O": 2.25}, "neighbours": {"Ca1 and Ca6": "6 O at 2.30 to 2.48 Å [CaO₆ octahedron, angles 76 to 109°; more O from 3.20 Å]", "Ca2": "8 O (6 at 2.36 to 2.54 and 2 at 2.87 Å)", "Ca3": "7 O (5 at 2.32 to 2.39 and 2 at 2.80 Å)", "Ca4": "8 O (7 at 2.36 to 2.63 and 1 at 3.00 Å)", "Ca5": "6 O at 2.25 to 2.41 Å [CaO₆ octahedron, angles 75 to 104°]", "H1": "1 O at 0.96 Å, facing 1 O at 2.50 Å (O–H···O 168°)", "H2": "1 O at 0.97 Å, facing 2 O at 2.52 Å (O–H···O 138°)", "H3": "1 O at 1.02 Å, facing 1 O at 1.62 Å (O–H···O 171°)", "Si1, Si2 and Si3": "4 O at 1.59 to 1.68 Å [SiO₄ tetrahedron, angles 102 to 117°]", "O1": "1 H at 0.96 Å and 3 Ca (2 at 2.34 and 1 at 2.36 Å)", "O2": "1 H at 0.97 Å and 4 Ca (1 at 2.39, 2 at 2.41 and 1 at 3.00 Å)", "O3, O7, O9, O10 and O12": "1 Si at 1.61 to 1.63 Å and 3 Ca at 2.27 to 2.63 Å", "O4": "1 Si at 1.59 Å and 2 Ca at 2.30 and 2.32 Å", "O5": "2 Si at 1.66 and 1.67 Å (144° apart) and 1 Ca at 2.54 Å", "O6": "2 Si at 1.65 and 1.68 Å (131° apart) and 1 Ca at 2.87 Å", "O8": "1 H at 1.62 Å (bonded to another atom), 1 Si at 1.62 Å and 2 Ca at 2.25 and 2.41 Å", "O11": "1 H at 1.02 Å, 1 Si at 1.68 Å and 2 Ca at 2.41 and 2.80 Å"}, "shortest_distances_of_other_pairs_Å": {"Si–Si": 3.03, "Ca–Si": 3.1, "Ca–Ca": 3.4}, "lowest_mixture_of_other_formulas": [{"formula": "CaSiO3", "space_group": "P-1", "share_of_atoms": 0.5, "formation_energy_eV_per_atom": -3.277, "structure_is_from": "the Materials Project"}, {"formula": "Ca2SiO3(OH)2", "space_group": "Pbca", "share_of_atoms": 0.5, "formation_energy_eV_per_atom": -2.654, "structure_is_from": "the Materials Project"}], "energy_above_that_mixture_meV_per_atom": 1}, "measured": ["Measured at an unlisted temperature: a = 20.581 Å, b = 10.324 Å and c = 9.105 Å (Armbruster et al., Mineralogical Magazine, 2012; COD 9014240). The relaxed volume is 0.1% smaller. In the measured cell, the relaxed fractional coordinates put every atom but H within 0.05 Å of its measured place, and every H within 0.19 Å. A measured place of H is often rough, above all where it was found with X-rays, which hardly see H and put it too near the atom that it is bonded to.", "Measured on Ca4Si3O9(OH)2 (foshagite, P-1): density 2.74 g/cm³ (calculated from X-ray cell).", "Measured on Ca4Si3O9(OH)2 (foshagite, P-1): density 2.73 g/cm³.", "Measured on Ca4Si3O9(OH)2 (foshagite, P-1): density 2.7 g/cm³.", "Measured: volume 12.09 Å³/atom (296 K, diffraction)."], "notes_on_the_results": {"notes": ["DFT reaches this structure both by itself and after a learned potential has taken the relaxation's first steps. No distortion of lower symmetry was looked for, except any that an order of spins or orbitals brings, so the crystal may be unstable against one.", "Through its 6 to 8 O, each Ca shares faces with 0 to 3 Ca, edges with 3 to 5 Ca and 0 to 4 Si, and corners with 0 to 2 Ca and 2 to 6 Si. Through its 4 O, Si1 shares an edge with 1 Ca, and corners with 5 Ca and 2 Si (Si–O–Si 131 to 144°). Through its 4 O, Si2 shares an edge with 1 Ca, and corners with 7 Ca and 1 Si (Si–O–Si 131°). Through its 4 O, Si3 shares edges with 2 Ca, and corners with 5 Ca and 1 Si (Si–O–Si 144°).", "The formation energy is relative to fcc Ca, H₂ molecules, diamond Si and O₂ molecules.", "The relaxed crystal is itself among the listed phases, one from the Materials Project, and the Materials Project or the COD lists a sample in its space group.", "No moments survive from a start with parallel spins.", "The band gap is direct, at Γ."]}, "run_times": {"relaxation_and_ground_state": ["The learned potential PET-MAD, first guess at the structure, which DFT may not use (80 atoms): 35 s on 4 vCPUs (Intel Xeon).", "r²SCAN single point, 3 runs (80 atoms): from 23 s (48 k-points) to 49 s (16 k-points, spin-polarised) on 16 vCPUs, summing to 98 s.", "r²SCAN relaxation, 2 runs (80 atoms, 7 steps): 30 s (9 k-points) and 45 s (16 k-points) on 16 vCPUs (Intel Xeon).", "r²SCAN single point with band energies, 2 runs (80 atoms, 16 k-points): 74 s (bands at 20 k-points) and 99 s (bands at 40 k-points) on 16 vCPUs (Intel Xeon).", "Together these used 95 vCPU-minutes."]}}